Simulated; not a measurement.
{"material": "NaTa₀.₇₅Nb₀.₂₅O₃/BiGa₀.₅Sc₀.₅O₃ on NaTa₀.₇₅Nb₀.₂₅O₃(001)", "family": "junctions of perovskite oxides", "design": {"substrate": "NaTa0.75Nb0.25O3", "face": "001", "first": "NaTa0.75Nb0.25O3", "second": "BiGa0.5Sc0.5O3"}, "junction": "NaTa₀.₇₅Nb₀.₂₅O₃/BiGa₀.₅Sc₀.₅O₃ on NaTa₀.₇₅Nb₀.₂₅O₃(001)", "structure": "perovskite", "substrate": "NaTa₀.₇₅Nb₀.₂₅O₃", "face": "(001)", "method": {"program": "dft", "version": "0.2.0 for most permittivities and relaxations of superlattices", "settings": "PAW at 520 eV. Each layer is relaxed in r²SCAN as a strained bulk crystal. Its band edges are those of a dielectric-dependent hybrid, which is PBE0 with its share of exact exchange set once to the inverse of the layer's electronic permittivity in r²SCAN. r²SCAN adds the shifts from a finer k-mesh and from spin–orbit coupling. The potentials at the atoms of an r²SCAN superlattice line up the two layers, whose middles are held while the interfaces relax, and the barriers are the mean of its two interfaces'."}, "check_against_measurements": {"summary": "The barrier for holes was compared with five measured junctions (Schafranek et al., 2011; Treske et al., 2015; Baniecki et al., 2017; Kim et al., 2019; Hoffmann et al., 2026), which are too few for a verdict. Two of the five are photoemission values that their authors think 0.3 and 0.4 eV too small, and two more junctions were left out since laboratories disagree. Its mean error was 0.58 eV in a value, more than the measured values' mean size of 0.34 eV, and 0.43 eV in a change between two junctions, which beats predicting no change (0.73 eV) only through one of the five. Two barriers calculated as 1.1 eV were measured as 0.16 and 0.30 eV, and one calculated as −0.54 eV as 0.15 eV. HSE06, which hadn't been chosen beforehand, did better on the same five, with 0.37 eV in a value and 0.16 eV in a change. The barrier for electrons did worse than predicting no change, with a mean error of 1.2 eV on six junctions, whose values were derived from valence offsets and gaps, or from tunnelling fits that their authors call underestimates (Kim et al., 2017 and 2019; Cho et al., 2021). Alloys and the gaps are unchecked.", "properties": {"barrier for holes": {"bar": "missed, with too few cases, an error in a change of 0.43 eV, against a bar of 0.35 and 0.73 for predicting no change, and an error in a value of 0.58 eV, against a bar of 0.17", "least_change_taken_as_resolved": "0.75 eV"}}, "failed": {"barrier for electrons": "an error in a change of 0.83 eV, against a bar of 0.13 and 0.27 for predicting no change"}}, "warnings": "An alloy is one small ordered cell, the interfaces are undoped, and the atoms don't vibrate. Whether a layer could be grown, or would relax its strain, separate or take another structure, is untested. Each bulk layer keeps a centre of inversion, so a ferroelectric is calculated unpolarised. The superlattice's free planes can polarise. In five junctions with a titanate, barring their moves in the plane changed the r²SCAN line-up by up to 0.05 eV. Relaxed in the DFT code's r²SCAN, eleven alloys' lattice constants lay from 0.1% below to 0.8% above the interpolated ones, so an alloy's strains can be out by that much. Two B cations in equal amounts are in rock-salt order, whose gap may be far from a random alloy's. The layers share an AO plane at one interface and a BO₂ plane at the other, and the barriers are the mean of the two. Those planes leave no charge even where the cations' valences differ, so any electron gas is left out.", "definitions": "The barrier for electrons is the second layer's conduction edge less the first's, and that for holes is the first's valence edge less the second's. Of the four methods, the last is the result, and the only one that the check against measurements speaks of. The substrate only sets the lattice in the plane. Strain is positive under tension, against a lattice that in an alloy is interpolated linearly between calculated ones.", "barriers_from_the_first_layer_into_the_second_eV": {"r²SCAN": {"electrons": 1.262, "holes": -0.815}, "HSE06": {"electrons": 1.152, "holes": -1.022}, "dielectric-dependent hybrid": {"electrons": 1.033, "holes": -1.159}, "that hybrid with spin–orbit coupling": {"electrons": 0.382, "holes": -1.135}}, "calculated_alignment": "staggered (type II)", "layers": [{"material": "NaTa₀.₇₅Nb₀.₂₅O₃", "is_an_ordered_model_of_an_alloy": true, "strains_along_the_cell_vectors_in_the_plane_percent": [0.0, 0.0], "principal_strains_in_the_plane_percent": [0.0, 0.0], "strain_along_the_growth_percent": 0.16, "mean_bonds_A": {"Ta–O": 1.981, "Nb–O": 1.983}, "mean_B_O_B_angles_degrees": {"in the plane": 156.7, "across the plane": 157.9}, "electronic_permittivity_r2scan": 4.94, "share_of_exact_exchange": 0.202, "orbitals_of_the_edges_r2scan": {"valence": {"O 2p": 0.991}, "conduction": {"O 2p": 0.018, "Ta 5d": 0.441, "Nb 4d": 0.539}}, "gap_eV": {"r²SCAN": 2.885, "HSE06": 3.842, "dielectric-dependent hybrid": 4.171, "that hybrid with spin–orbit coupling": 4.138}, "structure_before_relaxing_A": {"symbols": ["O", "O", "O", "O", "O", "O", "O", "O", "O", "O", "O", "O", "Ta", "Ta", "Ta", "Nb", "Na", "Na", "Na", "Na"], "cell": [[5.491, 0.0, 0.0], [0.0, 5.491, 0.0], [0.0, 0.0, 7.765]], "positions": [[1.235475, 1.510025, -0.194136], [3.980975, 1.235475, 0.194136], [1.510025, 4.255525, -0.194136], [4.255525, 3.980975, 0.194136], [0.274534, 0.0, 1.94125], [2.470966, 2.7455, 1.94125], [1.235475, 1.510025, 4.076636], [3.980975, 1.235475, 3.688364], [1.510025, 4.255525, 4.076636], [4.255525, 3.980975, 3.688364], [-0.274534, 0.0, 5.82375], [3.020034, 2.7455, 5.82375], [0.0, 0.0, 0.0], [2.7455, 2.7455, 0.0], [0.0, 0.0, 3.8825], [2.7455, 2.7455, 3.8825], [2.7455, 0.0, 1.94125], [0.0, 2.7455, 1.94125], [2.7455, 0.0, 5.82375], [0.0, 2.7455, 5.82375]]}, "structure_after_relaxing_A": {"symbols": ["O", "O", "O", "O", "O", "O", "O", "O", "O", "O", "O", "O", "Ta", "Ta", "Ta", "Nb", "Na", "Na", "Na", "Na"], "cell": [[5.491, 0.0, 0.0], [0.0, 5.491, 0.0], [8.3e-05, 0.000276, 7.777133]], "positions": [[1.163788, 1.580081, 7.508002], [3.90917, 1.165412, 0.268958], [1.581913, 4.325865, 7.508175], [4.327295, 3.911195, 0.26913], [0.371299, 0.074934, 1.944424], [2.373956, 2.820401, 1.943435], [1.158147, 1.583768, 4.156686], [3.905621, 1.160677, 3.620723], [1.585461, 4.330599, 4.15641], [4.332936, 3.907508, 3.620447], [5.119784, -0.074658, 5.832709], [3.117127, 2.670876, 5.833698], [-0.0, -0.0, -0.0], [2.7455, 2.7455, -0.0], [4.1e-05, 0.000138, 3.888566], [2.745541, 2.745638, 3.888566], [2.761424, -0.131296, 1.947375], [-0.016945, 2.616037, 1.947292], [2.729658, 0.131572, 5.829757], [0.017028, 2.875239, 5.82984]]}}, {"material": "BiGa₀.₅Sc₀.₅O₃", "is_an_ordered_model_of_an_alloy": true, "strains_along_the_cell_vectors_in_the_plane_percent": [-1.79, -1.79], "principal_strains_in_the_plane_percent": [-1.79, -1.79], "strain_along_the_growth_percent": 1.65, "mean_bonds_A": {"Ga–O": 1.991, "Sc–O": 2.094}, "mean_B_O_B_angles_degrees": {"in the plane": 147.5, "across the plane": 149.6}, "electronic_permittivity_r2scan": 6.17, "share_of_exact_exchange": 0.162, "orbitals_of_the_edges_r2scan": {"valence": {"O 2s": 0.007, "O 2p": 0.809, "Sc 3d": 0.01, "Bi 6s": 0.158, "Bi 6p": 0.005}, "conduction": {"O 2s": 0.067, "O 2p": 0.111, "Ga 4p": 0.021, "Sc 3d": 0.208, "Bi 6s": 0.011, "Bi 6p": 0.576}}, "gap_eV": {"r²SCAN": 3.332, "HSE06": 3.972, "dielectric-dependent hybrid": 4.045, "that hybrid with spin–orbit coupling": 3.385}, "structure_before_relaxing_A": {"symbols": ["O", "O", "O", "O", "O", "O", "O", "O", "O", "O", "O", "O", "Ga", "Sc", "Sc", "Ga", "Bi", "Bi", "Bi", "Bi"], "cell": [[5.491, 0.0, 0.0], [0.0, 5.491, 0.0], [0.0, 0.0, 7.993088]], "positions": [[1.235475, 1.510025, -0.199824], [3.980975, 1.235475, 0.199824], [1.510025, 4.255525, -0.199824], [4.255525, 3.980975, 0.199824], [0.274555, 0.0, 1.998272], [2.470945, 2.7455, 1.998272], [1.235475, 1.510025, 4.196368], [3.980975, 1.235475, 3.79672], [1.510025, 4.255525, 4.196368], [4.255525, 3.980975, 3.79672], [-0.274555, 0.0, 5.994816], [3.020055, 2.7455, 5.994816], [0.0, 0.0, 0.0], [2.7455, 2.7455, 0.0], [0.0, 0.0, 3.996544], [2.7455, 2.7455, 3.996544], [2.7455, 0.0, 1.998272], [0.0, 2.7455, 1.998272], [2.7455, 0.0, 5.994816], [0.0, 2.7455, 5.994816]]}, "structure_after_relaxing_A": {"symbols": ["O", "O", "O", "O", "O", "O", "O", "O", "O", "O", "O", "O", "Ga", "Sc", "Sc", "Ga", "Bi", "Bi", "Bi", "Bi"], "cell": [[5.491, 0.0, 0.0], [0.0, 5.491, 0.0], [0.014935, 0.0, 8.037653]], "positions": [[1.025706, 1.634301, 7.684699], [3.883795, 1.067619, 0.418221], [1.62214, 4.423381, 7.619432], [4.48023, 3.856699, 0.352954], [0.53559, 0.119984, 1.968783], [2.217377, 2.865484, 2.050043], [1.145763, 1.677881, 4.437047], [3.763738, 1.111199, 3.665872], [1.742197, 4.379801, 4.37178], [4.360172, 3.813119, 3.600606], [4.970345, -0.119984, 6.068869], [3.288558, 2.625516, 5.98761], [-0.0, -0.0, 0.0], [2.7455, 2.7455, 0.0], [0.007468, -0.0, 4.018826], [2.752968, 2.7455, 4.018826], [2.793564, -0.209981, 2.051295], [-0.040596, 2.535519, 1.967531], [2.712371, 0.209981, 5.986357], [0.055532, 2.955481, 6.070122]]}}], "superlattice": {"thicknesses_A": {"BiGa₀.₅Sc₀.₅O₃": 22.1, "NaTa₀.₇₅Nb₀.₂₅O₃": 25.3}, "atoms_held": [1, 3, 6, 8, 11, 14, 17, 20, 23, 26, 29, 31, 34, 36, 39, 42, 45, 48, 51, 53, 56, 59, 63, 66, 70, 73, 76, 79, 82, 85, 89, 92, 95, 98, 102, 105, 108, 111, 115, 118], "structure_before_relaxing_A": {"symbols": ["O", "O", "O", "O", "O", "O", "O", "O", "O", "O", "O", "O", "O", "O", "O", "O", "O", "O", "O", "O", "O", "O", "O", "O", "O", "O", "O", "O", "O", "O", "O", "O", "O", "Ga", "Ga", "Ga", "Sc", "Sc", "Sc", "Sc", "Sc", "Ga", "Ga", "Ga", "Bi", "Bi", "Bi", "Bi", "Bi", "Bi", "Bi", "Bi", "Bi", "Bi", "Bi", "O", "O", "O", "O", "O", "O", "O", "O", "O", "O", "O", "O", "O", "O", "O", "O", "O", "O", "O", "O", "O", "O", "O", "O", "O", "O", "O", "O", "O", "O", "O", "O", "O", "O", "O", "O", "O", "O", "O", "Ta", "Ta", "Ta", "Ta", "Ta", "Ta", "Ta", "Ta", "Ta", "Ta", "Nb", "Nb", "Nb", "Na", "Na", "Na", "Na", "Na", "Na", "Na", "Na", "Na", "Na", "Na", "Na", "Na"], "cell": [[5.491, 0.0, 0.0], [0.0, 5.491, 0.0], [0.041341, 0.000897, 47.379228]], "positions": [[1.052112, 1.635198, 47.026274], [1.025706, 1.634301, 7.684699], [1.040641, 1.634301, 15.722352], [3.89873, 1.067619, 8.455874], [3.913665, 1.067619, 16.493527], [1.648546, 4.424278, 46.961007], [1.62214, 4.423381, 7.619432], [1.637075, 4.423381, 15.657085], [4.495165, 3.856699, 8.390607], [4.5101, 3.856699, 16.42826], [0.53559, 0.119984, 1.968783], [0.550525, 0.119984, 10.006436], [0.56546, 0.119984, 18.044089], [2.217377, 2.865484, 2.050043], [2.232312, 2.865484, 10.087696], [2.247247, 2.865484, 18.125349], [1.145763, 1.677881, 4.437047], [1.160698, 1.677881, 12.4747], [1.175633, 1.677881, 20.512353], [3.763738, 1.111199, 3.665872], [3.778673, 1.111199, 11.703525], [3.793608, 1.111199, 19.741178], [1.742197, 4.379801, 4.37178], [1.757132, 4.379801, 12.409433], [1.772067, 4.379801, 20.447086], [4.360172, 3.813119, 3.600606], [4.375107, 3.813119, 11.638259], [4.390042, 3.813119, 19.675912], [4.970345, 5.371016, 6.068869], [4.98528, 5.371016, 14.106522], [3.288558, 2.625516, 5.98761], [3.303493, 2.625516, 14.025263], [3.318428, 2.625516, 22.062916], [-0.0, 0.0, 0.0], [0.014935, 5.491, 8.037653], [0.02987, 5.491, 16.075306], [2.760435, 2.7455, 8.037653], [2.77537, 2.7455, 16.075306], [0.007468, 5.491, 4.018826], [0.022403, 5.491, 12.056479], [0.037338, 5.491, 20.094132], [2.752968, 2.7455, 4.018826], [2.767903, 2.7455, 12.056479], [2.782838, 2.7455, 20.094132], [2.793564, 5.281019, 2.051295], [2.808499, 5.281019, 10.088948], [2.823434, 5.281019, 18.126601], [5.450404, 2.535519, 1.967531], [5.465339, 2.535519, 10.005184], [5.480274, 2.535519, 18.042837], [2.712371, 0.209981, 5.986357], [2.727306, 0.209981, 14.02401], [0.055532, 2.955481, 6.070122], [0.070467, 2.955481, 14.107775], [0.085402, 2.955481, 22.145428], [1.204797, 1.579874, 23.778698], [1.20488, 1.58015, 31.555831], [1.204963, 1.580426, 39.332964], [3.950262, 1.165481, 24.316787], [3.950345, 1.165757, 32.09392], [3.950428, 1.166033, 39.871053], [3.90917, 1.165412, 0.268958], [1.622922, 4.325658, 23.778871], [1.623005, 4.325934, 31.556004], [1.623088, 4.32621, 39.333137], [4.368387, 3.911264, 24.316959], [4.36847, 3.91154, 32.094092], [4.368553, 3.911816, 39.871225], [4.327295, 3.911195, 0.26913], [0.412391, 0.075003, 25.992253], [0.412474, 0.075279, 33.769386], [0.412557, 0.075555, 41.546519], [2.415048, 2.82047, 25.991264], [2.415131, 2.820746, 33.768397], [2.415214, 2.821022, 41.54553], [1.199239, 1.583837, 28.204515], [1.199322, 1.584113, 35.981648], [1.199405, 1.584389, 43.758781], [3.946713, 1.160746, 27.668552], [3.946796, 1.161022, 35.445685], [3.946879, 1.161298, 43.222818], [1.626553, 4.330668, 28.204239], [1.626636, 4.330944, 35.981372], [1.626719, 4.33122, 43.758505], [4.374028, 3.907577, 27.668276], [4.374111, 3.907853, 35.445409], [4.374194, 3.908129, 43.222542], [5.160793, 5.416135, 22.103405], [5.160876, 5.416411, 29.880538], [5.160959, 5.416687, 37.657671], [5.161042, 5.416963, 45.434804], [3.158219, 2.670945, 29.881527], [3.158302, 2.671221, 37.65866], [3.158385, 2.671497, 45.435793], [0.041092, 5.491069, 24.047829], [0.041175, 5.491345, 31.824962], [0.041258, 5.491621, 39.602095], [2.786592, 2.745569, 24.047829], [2.786675, 2.745845, 31.824962], [2.786758, 2.746121, 39.602095], [2.7455, 2.7455, 0.0], [0.041133, 5.491207, 27.936395], [0.041216, 5.491483, 35.713528], [0.041299, 5.491759, 43.490661], [2.786633, 2.745707, 27.936395], [2.786716, 2.745983, 35.713528], [2.786799, 2.746259, 43.490661], [2.802516, 5.359773, 25.995204], [2.802599, 5.360049, 33.772337], [2.802682, 5.360325, 41.54947], [0.024147, 2.616106, 25.995121], [5.51523, 2.616382, 33.772254], [5.515313, 2.616658, 41.549387], [2.770667, 0.131365, 22.100453], [2.77075, 0.131641, 29.877586], [2.770833, 0.131917, 37.654719], [2.770916, 0.132193, 45.431852], [0.05812, 2.875308, 29.877669], [0.058203, 2.875584, 37.654802], [0.058286, 2.87586, 45.431935]]}, "structure_after_relaxing_A": {"symbols": ["O", "O", "O", "O", "O", "O", "O", "O", "O", "O", "O", "O", "O", "O", "O", "O", "O", "O", "O", "O", "O", "O", "O", "O", "O", "O", "O", "O", "O", "O", "O", "O", "O", "Ga", "Ga", "Ga", "Sc", "Sc", "Sc", "Sc", "Sc", "Ga", "Ga", "Ga", "Bi", "Bi", "Bi", "Bi", "Bi", "Bi", "Bi", "Bi", "Bi", "Bi", "Bi", "O", "O", "O", "O", "O", "O", "O", "O", "O", "O", "O", "O", "O", "O", "O", "O", "O", "O", "O", "O", "O", "O", "O", "O", "O", "O", "O", "O", "O", "O", "O", "O", "O", "O", "O", "O", "O", "O", "O", "Ta", "Ta", "Ta", "Ta", "Ta", "Ta", "Ta", "Ta", "Ta", "Ta", "Nb", "Nb", "Nb", "Na", "Na", "Na", "Na", "Na", "Na", "Na", "Na", "Na", "Na", "Na", "Na", "Na"], "cell": [[5.491, 0.0, 0.0], [0.0, 5.491, 0.0], [0.041341, 0.000897, 47.379228]], "positions": [[1.159689, 1.659403, 47.164729], [1.025706, 1.634301, 7.684699], [1.011175, 1.647448, 15.746988], [3.89873, 1.067619, 8.455874], [3.870688, 1.039116, 16.480922], [1.722527, 4.411225, 47.174339], [1.62214, 4.423381, 7.619432], [1.632726, 4.430345, 15.654698], [4.495165, 3.856699, 8.390607], [4.500159, 3.860558, 16.414936], [0.479535, 0.120955, 1.956814], [0.550525, 0.119984, 10.006436], [0.556675, 0.151352, 18.024913], [2.271668, 2.893486, 2.007176], [2.232312, 2.865484, 10.087696], [2.277888, 2.838305, 18.110593], [1.164025, 1.681655, 4.420656], [1.160698, 1.677881, 12.4747], [1.121152, 1.681401, 20.329656], [3.804568, 1.153792, 3.647756], [3.778673, 1.111199, 11.703525], [3.808147, 1.115198, 19.66138], [1.753288, 4.390637, 4.332709], [1.757132, 4.379801, 12.409433], [1.613558, 4.245816, 20.50778], [4.354091, 3.823232, 3.611142], [4.375107, 3.813119, 11.638259], [4.417909, 3.727167, 19.896692], [4.971324, 5.368211, 6.065476], [4.98528, 5.371016, 14.106522], [3.288401, 2.630518, 5.991883], [3.303493, 2.625516, 14.025263], [3.185193, 2.569279, 22.118445], [0.019941, -0.012676, -0.030377], [0.014935, 5.491, 8.037653], [0.014869, 5.479047, 16.057311], [2.760435, 2.7455, 8.037653], [2.785911, 2.765895, 16.077721], [-0.006722, 5.500985, 4.00224], [0.022403, 5.491, 12.056479], [0.026959, 5.499517, 20.114778], [2.761964, 2.746256, 4.019968], [2.767903, 2.7455, 12.056479], [2.764452, 2.711344, 20.111606], [2.745122, 5.250359, 2.018607], [2.808499, 5.281019, 10.088948], [2.816979, 5.337225, 18.093118], [5.389518, 2.533078, 1.966883], [5.465339, 2.535519, 10.005184], [5.540146, 2.48355, 18.067794], [2.706814, 0.206613, 5.975727], [2.727306, 0.209981, 14.02401], [0.050005, 2.956918, 6.061915], [0.070467, 2.955481, 14.107775], [0.123933, 3.018832, 21.806231], [1.229563, 1.535478, 23.799005], [1.20488, 1.58015, 31.555831], [1.201575, 1.578545, 39.341178], [3.967261, 1.148586, 24.400824], [3.950345, 1.165757, 32.09392], [3.939105, 1.165464, 39.873443], [3.920465, 1.23386, 0.444777], [1.606587, 4.270829, 23.736042], [1.623005, 4.325934, 31.556004], [1.619082, 4.320647, 39.342697], [4.381154, 3.879778, 24.347598], [4.36847, 3.91154, 32.094092], [4.356976, 3.904812, 39.876705], [4.338995, 3.930541, 0.418832], [0.447398, 0.030734, 26.008906], [0.412474, 0.075279, 33.769386], [0.38761, 0.065729, 41.562411], [2.40878, 2.822873, 25.99663], [2.415131, 2.820746, 33.768397], [2.402138, 2.809673, 41.54864], [1.203538, 1.57644, 28.205796], [1.199322, 1.584113, 35.981648], [1.202774, 1.569594, 43.778211], [3.965227, 1.165015, 27.663673], [3.946796, 1.161022, 35.445685], [3.932904, 1.14923, 43.242259], [1.630473, 4.323393, 28.227945], [1.626636, 4.330944, 35.981372], [1.618793, 4.304576, 43.772437], [4.370524, 3.911018, 27.674068], [4.374111, 3.907853, 35.445409], [4.360099, 3.890712, 43.244575], [5.104272, 5.392213, 22.158034], [5.157042, 5.415532, 29.885104], [5.160959, 5.416687, 37.657671], [5.157192, 5.403547, 45.465133], [3.160061, 2.661333, 29.884068], [3.158302, 2.671221, 37.65866], [3.181074, 2.644049, 45.456949], [0.026474, 5.522407, 24.080477], [0.041175, 5.491345, 31.824962], [0.035846, 5.489345, 39.640326], [2.825116, 2.755126, 24.034465], [2.786675, 2.745845, 31.824962], [2.783523, 2.744396, 39.574143], [2.675289, 2.748217, -0.091013], [0.051027, 5.463737, 27.949981], [0.041216, 5.491483, 35.713528], [0.024152, 5.495939, 43.587427], [2.784713, 2.720229, 27.929889], [2.786716, 2.745983, 35.713528], [2.778296, 2.749517, 43.434192], [2.80729, 5.342002, 26.040556], [2.802599, 5.360049, 33.772337], [2.78623, 5.372178, 41.552701], [0.038648, 2.618414, 26.03613], [5.51523, 2.616382, 33.772254], [5.506067, 2.609253, 41.557494], [2.749537, 0.160714, 21.997007], [2.77615, 0.123506, 29.890125], [2.770833, 0.131917, 37.654719], [2.772191, 0.120292, 45.41263], [0.055492, 2.861948, 29.88394], [0.058203, 2.875584, 37.654802], [0.031566, 2.8832, 45.425533]]}}, "run_times": ["r²SCAN relaxation of a strained layer in the DFT code, 4 runs (20 atoms): 50 to 100 s each on 16 vCPUs (AMD EPYC, Intel Xeon).", "r²SCAN bands and permittivity of a strained layer in the DFT code, 2 runs (20 atoms): 171 to 179 s each on 16 vCPUs (AMD EPYC, Intel Xeon).", "r²SCAN, HSE06, dielectric-dependent hybrid and spin–orbit levels of a strained layer in the DFT code, 2 runs (20 atoms): 148 to 206 s each on 16 vCPUs (AMD EPYC, Intel Xeon).", "r²SCAN relaxation of the superlattice (120 atoms): 181 s on 16 vCPUs (AMD EPYC)."]}